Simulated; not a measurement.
{"formula": "Ti3O3N2", "space_group": "Cmcm", "property": "point defect", "of": {"defect": "N on O's site", "site": ["O", "4c", 0, 0.7511, 0.25]}, "method": {"name": "r²SCAN supercell at one k-point, searched from several starting structures in PBEsol, relaxed in VASP, given its energies by single points in our DFT code, corrected for its size, and set against HSE06's band edges", "program": "VASP 6.6.1 for the supercells' structures, with our DFT code for their energies, our DFT code for the band edges and the permittivity, and pydefect 0.10.1 for the correction", "known_error": "This sort of defect wasn't checked systematically, but donors' levels deeper than 0.1 eV were 0.4 eV from measured ones on average, and anion vacancies' 0.6 eV; formation energies were 0.5 eV off for Schottky and Frenkel pairs, nearly all in halides, and a like calculation of neutral oxygen vacancies was 0.8 eV off. All those tests but the oxygen vacancies' had VASP's energies for the supercells, and not our DFT code's. The cells weren't relaxed again in our DFT code, which would usually change the energies only slightly."}, "notes": ["Only the nearest neighbours are listed, so longer bonds may be left out. In such a compound of Ti, HSE06's gap may be too wide as well as too narrow, and the levels' depths err with it. The edges' error also passes into the formation energies of charged states, and of those with a shallow or localised carrier.", "The remaining notes are on the crystal's structure and ground state.", "The gap in r²SCAN is typically 20 to 30% too narrow, by our tests."], "caution": "Some of these results are doubtful; see the notes after them.", "values": {"host_band_gap_eV": 2.73, "stable_charges": null, "transition_levels": [{"charges": "+3/-1", "above_valence_band_eV": null, "below_conduction_band_eV": null}], "formation_energy_with_fermi_level_at_valence_band_top_eV": {"+3": null, "+2": null, "-1": 2.07}, "formation_energy_with_fermi_level_in_mid_gap_eV": 0.7, "growth_for_these_energies": {"chemical_potentials_from_elements_at_0_K_eV": {"N": 0.0, "O": -3.0}, "in_equilibrium_with": ["the phases into which the crystal would decompose, in its place", "solid Ti₈N₉ from our own calculations", "solid TiO₂ from the Materials Project"]}}, "structure": {"cell": {"a": 3.814, "b": 9.749, "c": 9.833}, "sites": [["Ti", "4c", 0, 0.1992, 0.25], ["Ti", "8f", 0, 0.1433, 0.5528], ["O", "4c", 0, 0.7511, 0.25], ["O", "8f", 0, 0.0449, 0.118], ["N", "8f", 0, 0.3071, 0.0772]], "relaxed_in": "r²SCAN", "starting_structure": "a calculated one from the Materials Project"}, "ground_state": {"method": "r²SCAN", "program": "our DFT code", "energy_above_hull_meV_per_atom": 14, "magnetic_order": "none"}, "notes_on_the_results": {"notes": ["Charges from +3 to −1 were calculated, in a supercell of 80 atoms whose images lie 9.7 Å apart. There, at one mean-value k-point, away from Γ, VASP relaxed 15 defect structures with PBEsol, and then, with r²SCAN, the best at each charge that the defect held. A relaxation stops, often at its first step in the second functional, once it is predicted to gain under 4 meV more in the first or 8 meV in the second, and that gain is counted. One that runs out of steps may have up to 50 meV left. The size correction (after Kumagai and Oba) uses a static permittivity of 22 to 58 by axis. Of two sites it is on the one that is lowest at a charge of −1, by 0.48 eV in PBEsol. Its other charges were started only there, and on another site its levels may differ.", "Aligned by the mean electrostatic potential, HSE06's valence-band top lies 0.39 eV below r²SCAN's, and its conduction-band bottom 0.50 eV above r²SCAN's, whose gap is 1.85 eV with the supercell's settings. Unless it is said below, a deep level stays put while those edges move, so its depth changes by that edge's shift.", "The formation energies and levels are from single points in our DFT code with r²SCAN, at the same k-point, on the structures that VASP relaxed: the perfect cell's and the defect's at charges of +3, +2, +1, 0 and −1. The elements' energies are our DFT code's too, as the chemical potentials are. The structures, the spins and the orbitals that decide which states count are VASP's. So are r²SCAN's own gap and band edges above.", "At a charge of −1, it has 4 Ti at 1.91 to 2.11 Å, where O had 4 Ti at 1.97 to 2.20 Å. At a charge of +3, it has 1 N at 1.42 Å, 1 O at 1.51 Å and 2 Ti at 1.89 to 2.12 Å, where O had 4 Ti at 1.97 to 2.20 Å (of which 2 Ti are now 3.07 to 3.36 Å away), and lies 1.3 Å off the site.", "By these energies the crystal can't form from N₂ and O₂ at 1000 K and 1 bar (−1.03 eV for N and −1.10 eV for O), so, of the growths that its competing phases allow, the one that needs the least of those gases is taken, whether or not it is the best. These energies put the crystal 13 meV per atom above its competing phases of other formulas, which is within the functional's error, so it is taken as level with them, which narrows the chemical potentials' range or fixes them.", "With the Fermi level at the valence-band top, the formation energy is 2.64 eV at a charge of +1. By these runs that charge is never stable.", "With the Fermi level less than 0.67 eV below the conduction-band bottom its energy is below zero, so it would form until it had pushed the Fermi level back.", "Another form of this crystal is 4 meV per atom lower, so this one may be unstable to a distortion that this supercell can't hold.", "With two or more holes, this defect may have a lower structure than the search found, since the atoms around it can then bond or move in more ways than were tried. So the values that this is likeliest to change aren't given, and the others are for the structures that were found."]}, "run_times": {"this_property": ["Our DFT code, r²SCAN single point, 7 runs: from 15 s (16 atoms, 48 k-points) to 3.0 min (80 atoms, 1 k-point, spin-polarised) on 4 vCPUs (Intel Xeon), summing to 11 min.", "Our DFT code, HSE06 single point with band energies (16 atoms, 81 k-points, bands at 3 k-points): 98 s on 16 vCPUs (AMD EPYC).", "Our DFT code, r²SCAN single point with band energies (16 atoms, 108 k-points, bands at 4 k-points): 11 s on 4 vCPUs (AMD EPYC).", "Our DFT code, r²SCAN DFPT Γ-point phonons, permittivity and Born charges with their ground state (16 atoms, 80 k-points, further k-points of its own for the field's response): 36 s on 16 vCPUs (AMD EPYC).", "pydefect, finite-size charge corrections, 17 runs: 2 to 5 s each on 4 vCPUs, summing to 48 s.", "Its runs, timed or not, include those on the perfect crystal, and any on an element, but not those behind its hull of competing phases."]}}